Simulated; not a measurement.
{"material": "HfSi on CdZnTe₂(001)", "family": "semiconductors under one contact", "design": {"semiconductor": "CdZnTe2", "face": "(001)", "contact": "HfSi"}, "name": "HfSi on CdZnTe₂(001)", "semiconductor": "CdZnTe2", "semiconductor_face": "(001)", "contact": "HfSi", "contact_structure": "FeB type", "contact_space_group": "Pnma", "spin": "none, so any magnetic order is left out", "terminating_element": null, "segregated_element": null, "method": "Periodic cells of alternating semiconductor and contact, each with two interfaces and its own orientation of the contact, which takes the strain. The learned potential PET-MAD chose each cell's endings and arrangement. Our DFT code then relaxed all but the semiconductor's middle in r²SCAN (PAW, 480 eV). A barrier joins r²SCAN's Fermi level to the bulk's HSE06 band edges through the electrostatic potential in that middle, with spin–orbit coupling in the valence edge. It and the interface energy are means of the cell's two interfaces. The interface energy is against the bulk semiconductor and the strained contact, whose strain energy is the learned potential's, at the chemical potentials given, which are in the middle of any range that is left free, and against the pure element for any added atoms. That with no reservoir has each cell at the potentials that favour it least, of those that the two crystals allow with the difference between the two mixed elements held as given. A relaxation has settled once its forces are under 0.12 eV/Å and the next step promises under 0.03 eV, or once they are under 0.35 eV/Å and two steps have gained under 0.03 eV.", "check_against_measurements": {"summary": "The calculated electron barriers were compared with 84 published values, for cleanly laid metals and a few silicides on 16 semiconductors, and their difference between two semiconductors under one contact was 0.42 eV off (root mean square), or 0.38 eV without two partly finished cases. Diamond, SiC, GaN and ZnO were then set aside, as their barriers had been 0.6 to 1.2 eV off in separate checks of changing the contact, and on the other eleven it was 0.30 eV off, against 0.58 eV for predicting none, with barriers that were 0.16 eV too low on average, and nearly 0.4 eV on ZnS, ZnTe and CdTe. The difference between two contacts on one III–V crystal was worse than predicting none, and so was that between two nitrides or other such compounds on Si or Ge. On Ge, counting a later comparison, six of the seven contacts that were calculated under 0.35 eV measure 0.49 to 0.60. The ordered alloys, InAs, GaSb, AlSb, AlP, BP, BAs, BeTe, CdSe, the polar faces of CdS, compound contacts on any of these but Si and Ge, hole barriers, interface energies and the effect of changing the face are unchecked.", "properties": {"electron barrier": {"bar": "missed, with an error in a change of 0.42 eV, against a bar of 0.40 and 1.50 for predicting no change, once two partly finished cases are counted", "least_change_taken_as_resolved": "0.45 eV"}}, "failed": {"a barrier's change between two contacts on one III–V crystal": "an error in a change of 0.22 eV, against a bar of 0.40 and 0.17 for predicting no change", "a barrier's change between two nitrides or other such compounds on Si or Ge": "an error in a change of 0.36 eV, against a bar of 0.40 and 0.26 for predicting no change"}}, "notes": ["every interface is clean and at 0 K; the search lets the outer 3 to 4 Å of each crystal mix, which for a reactive metal can take up most or all of the contact, as that may be only 11 Å thick", "the search is short and can miss the lowest arrangement, and the barriers have no image lowering or band bending", "the k-mesh is shifted to leave out the zone's centre, so states at a band's very edge aren't sampled; a negative barrier means that the Fermi level lies in the band, and its size is rough", "VASP supplied the band edges' small steps from the k-mesh to the true extrema, and the spin–orbit shift", "the two mixed elements' chemical potentials differ as the energies of formation of CdTe and ZnTe do, or as nearly as the contact allows", "CdZnTe₂ is an ordered crystal, which stands for the alloy with equal parts", "a parent compound's calculated gap is 0.2 to 0.4 eV too narrow, so this crystal's is probably narrower than the real alloy's"], "caution": "Some of these results are doubtful; see the notes after them.", "electron_barrier_eV": 1.0, "hole_barrier_eV": 0.47, "hse06_band_gap_eV": 1.48, "interface_energy_J_per_m2": 0.86, "interface_energy_with_no_reservoir_J_per_m2": 1.88, "values_are": "means over the cells", "cells_without_a_result": 0, "barrier_standard_error_eV": 0.11, "barrier_standard_error_is": "from these cells' scatter", "chemical_potentials_against_the_elements_eV": {"Cd": -0.56, "Zn": -0.56, "Te": -0.56, "Hf": -0.86, "Si": -0.86}, "cells": [{"contact_face": "(100)", "contact_strains_percent": [3.5, -2.1], "area_angstrom2": 119.8, "formula": "Cd24Hf60Si48Te57Zn24", "electron_barrier_eV": 1.09, "hole_barrier_eV": 0.39, "interface_energy_J_per_m2": 0.79, "depth_of_the_deepest_atom_whose_bonding_differs_from_the_bulks_angstrom": 3.6, "k_mesh": [4, 2, 1], "largest_force_eV_per_angstrom": 0.073, "relaxation_settled": true, "thickest_mixed_layer_angstrom": 0.0, "contact_atoms": 108, "contact_atoms_over_3.6_angstrom_from_the_semiconductors": 84, "structure_from_the_learned_potential": {"lattice_angstrom": [[4.468, 4.468, 0.0], [-13.403, 13.403, 0.0], [-0.012, -3.609, 43.586]], "species": ["Si", "Si", "Si", "Si", "Si", "Si", "Si", "Si", "Si", "Si", "Si", "Si", "Hf", "Hf", "Hf", "Hf", "Hf", "Hf", "Hf", "Hf", "Hf", "Hf", "Hf", "Hf", "Te", "Te", "Te", "Te", "Te", "Cd", "Te", "Te", "Cd", "Cd", "Cd", "Cd", "Cd", "Te", "Te", "Te", "Te", "Te", "Te", "Zn", "Zn", "Zn", "Zn", "Zn", "Zn", "Te", "Te", "Te", "Te", "Te", "Te", "Cd", "Cd", "Cd", "Cd", "Cd", "Cd", "Te", "Te", "Te", "Te", "Te", "Te", "Zn", "Zn", "Zn", "Zn", "Zn", "Zn", "Te", "Te", "Te", "Te", "Te", "Te", "Cd", "Cd", "Cd", "Cd", "Cd", "Cd", "Te", "Te", "Te", "Te", "Te", "Te", "Zn", "Zn", "Zn", "Zn", "Zn", "Zn", "Te", "Te", "Te", "Te", "Te", "Te", "Cd", "Cd", "Cd", "Cd", "Cd", "Cd", "Te", "Te", "Te", "Te", "Te", "Te", "Zn", "Zn", "Zn", "Te", "Zn", "Te", "Zn", "Zn", "Te", "Te", "Te", "Te", "Te", "Te", "Hf", "Hf", "Hf", "Hf", "Hf", "Hf", "Hf", "Hf", "Hf", "Hf", "Hf", "Hf", "Si", "Si", "Si", "Si", "Si", "Si", "Si", "Si", "Si", "Si", "Si", "Si", "Hf", "Hf", "Hf", "Hf", "Hf", "Hf", "Hf", "Hf", "Hf", "Hf", "Hf", "Hf", "Si", "Si", "Si", "Si", "Si", "Si", "Si", "Si", "Si", "Si", "Si", "Si", "Hf", "Hf", "Hf", "Hf", "Hf", "Hf", "Hf", "Hf", "Hf", "Hf", "Hf", "Hf", "Si", "Si", "Si", "Si", "Si", "Si", "Si", "Si", "Si", "Si", "Si", "Si", "Hf", "Hf", "Hf", "Hf", "Hf", "Hf", "Hf", "Hf", "Hf", "Hf", "Hf", "Hf"], "cartesian_positions_angstrom": [[-4.721, 8.591, -16.653], [-1.776, 2.671, -16.682], [1.977, 1.948, -16.655], [-1.018, 7.876, -16.642], [-8.487, 9.386, -16.588], [-7.719, 14.59, -16.603], [-9.801, 13.538, -16.059], [0.617, 6.091, -16.077], [-0.117, 0.896, -16.056], [-6.805, 7.58, -15.991], [-3.077, 6.827, -16.005], [-6.077, 12.804, -15.974], [-6.326, 10.247, -15.273], [0.292, 3.563, -15.242], [-2.669, 9.506, -15.21], [-3.408, 4.298, -15.221], [-9.345, 16.248, -15.191], [-10.165, 11.024, -15.126], [2.455, 5.812, -14.251], [-11.627, 13.994, -14.223], [-4.924, 7.238, -14.15], [-1.184, 6.498, -14.165], [-8.02, 13.214, -14.127], [-4.192, 12.449, -14.087], [-8.029, 10.554, -13.086], [2.178, 3.257, -13.022], [-4.539, 9.801, -12.99], [-0.786, 9.109, -12.992], [-1.516, 3.889, -12.997], [-7.838, 15.819, -12.47], [-6.167, 13.358, -11.982], [-10.171, 13.207, -11.97], [0.929, 6.244, -11.739], [-6.774, 7.265, -11.525], [-2.6, 6.742, -11.455], [-11.216, 15.384, -10.178], [-6.803, 11.322, -10.119], [-8.632, 15.706, -9.419], [-4.627, 6.75, -9.444], [-0.365, 2.218, -9.384], [-0.298, 6.679, -9.314], [-4.222, 11.155, -9.239], [-9.278, 11.113, -9.138], [-4.45, 13.38, -7.768], [-8.908, 13.397, -7.849], [-0.0, 8.968, -7.914], [-4.441, 8.874, -7.845], [-0.002, 0.052, -7.871], [-0.014, 4.415, -7.88], [-6.702, 13.403, -6.376], [-11.169, 13.403, -6.376], [-2.234, 8.936, -6.376], [-6.702, 8.936, -6.376], [2.234, 4.468, -6.376], [-2.234, 4.468, -6.376], [-6.702, 11.169, -4.653], [-11.169, 11.169, -4.653], [-2.234, 6.702, -4.653], [-6.702, 6.702, -4.653], [-11.169, 15.637, -4.653], [2.234, 6.702, -4.653], [-4.468, 11.169, -2.929], [-8.936, 11.169, -2.929], [0.0, 6.702, -2.929], [-4.468, 6.702, -2.929], [-8.936, 15.637, -2.929], [0.0, 2.234, -2.929], [-4.468, 13.403, -1.464], [-8.936, 13.403, -1.464], [0.0, 8.936, -1.464], [-4.468, 8.936, -1.464], [0.0, 0.0, -1.464], [0.0, 4.468, -1.464], [-6.702, 13.403, 0.0], [-11.169, 13.403, 0.0], [-2.234, 8.936, 0.0], [-6.702, 8.936, 0.0], [2.234, 4.468, 0.0], [-2.234, 4.468, 0.0], [-6.702, 11.169, 1.724], [-11.169, 11.169, 1.724], [-2.234, 6.702, 1.724], [-6.702, 6.702, 1.724], [-11.169, 15.637, 1.724], [2.234, 6.702, 1.724], [-4.468, 11.169, 3.447], [-8.936, 11.169, 3.447], [0.0, 6.702, 3.447], [-4.468, 6.702, 3.447], [-8.936, 15.637, 3.447], [0.0, 2.234, 3.447], [-4.468, 13.403, 4.912], [-8.936, 13.403, 4.912], [0.0, 8.936, 4.912], [-4.468, 8.936, 4.912], [0.0, 0.0, 4.912], [0.0, 4.468, 4.912], [-6.702, 13.403, 6.376], [-11.169, 13.403, 6.376], [-2.234, 8.936, 6.376], [-6.702, 8.936, 6.376], [2.234, 4.468, 6.376], [-2.234, 4.468, 6.376], [-6.824, 11.205, 8.062], [-11.114, 11.151, 8.118], [-2.082, 6.653, 8.135], [-6.735, 6.679, 8.089], [-11.231, 15.627, 8.056], [2.118, 6.626, 8.253], [-0.01, 2.923, 9.627], [-8.964, 15.746, 9.683], [-8.871, 10.948, 9.868], [-0.105, 7.141, 9.984], [-4.451, 11.475, 9.929], [-4.503, 6.657, 9.913], [-9.329, 13.384, 10.432], [-4.714, 9.064, 10.613], [0.437, 1.209, 11.379], [-11.284, 12.764, 12.224], [-0.568, 5.862, 12.285], [2.714, 4.633, 12.344], [-3.717, 11.507, 12.544], [-4.589, 6.239, 12.563], [-5.995, 9.272, 13.411], [-2.308, 8.539, 13.454], [-2.998, 3.421, 13.53], [-9.813, 9.862, 13.548], [-9.049, 15.07, 13.666], [0.609, 2.595, 13.743], [-13.21, 13.3, 14.574], [1.036, 5.249, 14.636], [-2.643, 5.955, 14.662], [-9.574, 12.524, 14.719], [-6.428, 6.662, 14.694], [-5.577, 11.786, 14.78], [-7.885, 9.626, 15.724], [-4.153, 8.914, 15.72], [-0.442, 8.176, 15.732], [-7.168, 14.805, 15.803], [-1.253, 2.968, 15.821], [-10.896, 15.565, 15.831], [-7.575, 12.147, 16.509], [2.835, 4.714, 16.538], [-4.555, 6.222, 16.526], [-11.371, 12.895, 16.568], [-0.857, 5.483, 16.553], [-3.788, 11.409, 16.612], [-2.509, 7.275, 17.17], [-6.21, 8.01, 17.17], [0.415, 1.28, 17.199], [-5.478, 13.178, 17.198], [1.173, 6.522, 17.208], [-9.258, 13.9, 17.211], [-8.906, 16.483, 18.118], [-9.615, 11.273, 18.099], [0.788, 3.851, 18.112], [-2.136, 9.817, 18.096], [-2.924, 4.62, 18.104], [-5.881, 10.556, 18.094], [-11.138, 14.261, 19.136], [-7.383, 13.511, 19.121], [-1.45, 1.61, 19.135], [-4.392, 7.576, 19.119], [-0.699, 6.836, 19.136], [-8.1, 8.312, 19.133], [-11.462, 11.716, 20.045], [-7.723, 10.982, 20.044], [2.671, 3.535, 20.056], [-4.753, 5.041, 20.059], [-1.046, 4.291, 20.053], [-3.993, 10.243, 20.046], [0.61, 2.48, 20.634], [-9.058, 15.124, 20.629], [-3.109, 3.236, 20.632], [-6.056, 9.19, 20.633], [-2.353, 8.454, 20.637], [-9.789, 9.921, 20.624], [-13.134, 13.329, 21.552], [-9.399, 12.584, 21.553], [1.009, 5.153, 21.556], [-6.419, 6.65, 21.567], [-2.709, 5.906, 21.564], [-5.665, 11.849, 21.557], [-10.897, 15.572, 22.569], [-7.159, 14.826, 22.57], [-1.225, 2.92, 22.572], [-4.187, 8.88, 22.587], [-0.474, 8.139, 22.58], [-7.902, 9.619, 22.576], [-11.28, 12.906, 23.49], [-7.55, 12.162, 23.497], [2.855, 4.716, 23.492], [-4.59, 6.211, 23.522], [-0.872, 5.469, 23.498], [-3.84, 11.421, 23.519], [0.45, 1.303, 24.066], [-9.217, 13.962, 24.068], [1.19, 6.521, 24.074], [-6.244, 8.014, 24.103], [-2.522, 7.266, 24.093], [-5.489, 13.218, 24.084], [-8.867, 16.505, 24.986], [-9.601, 11.294, 24.998], [0.79, 3.848, 24.981], [-2.185, 9.806, 25.031], [-2.91, 4.583, 25.003], [-5.897, 10.553, 25.035], [-11.105, 14.286, 26.006], [-7.382, 13.533, 26.027], [-1.439, 1.62, 26.013], [-4.393, 7.579, 26.045], [-0.679, 6.824, 26.037], [-8.137, 8.313, 26.057]]}, "structure_relaxed_in_r2scan": {"lattice_angstrom": [[4.468, 4.468, 0.0], [-13.403, 13.403, 0.0], [-0.022, -3.592, 43.568]], "species": ["Si", "Si", "Si", "Si", "Si", "Si", "Si", "Si", "Si", "Si", "Si", "Si", "Hf", "Hf", "Hf", "Hf", "Hf", "Hf", "Hf", "Hf", "Hf", "Hf", "Hf", "Hf", "Te", "Te", "Te", "Te", "Te", "Cd", "Te", "Te", "Cd", "Cd", "Cd", "Cd", "Cd", "Te", "Te", "Te", "Te", "Te", "Te", "Zn", "Zn", "Zn", "Zn", "Zn", "Zn", "Te", "Te", "Te", "Te", "Te", "Te", "Cd", "Cd", "Cd", "Cd", "Cd", "Cd", "Te", "Te", "Te", "Te", "Te", "Te", "Zn", "Zn", "Zn", "Zn", "Zn", "Zn", "Te", "Te", "Te", "Te", "Te", "Te", "Cd", "Cd", "Cd", "Cd", "Cd", "Cd", "Te", "Te", "Te", "Te", "Te", "Te", "Zn", "Zn", "Zn", "Zn", "Zn", "Zn", "Te", "Te", "Te", "Te", "Te", "Te", "Cd", "Cd", "Cd", "Cd", "Cd", "Cd", "Te", "Te", "Te", "Te", "Te", "Te", "Zn", "Zn", "Zn", "Te", "Zn", "Te", "Zn", "Zn", "Te", "Te", "Te", "Te", "Te", "Te", "Hf", "Hf", "Hf", "Hf", "Hf", "Hf", "Hf", "Hf", "Hf", "Hf", "Hf", "Hf", "Si", "Si", "Si", "Si", "Si", "Si", "Si", "Si", "Si", "Si", "Si", "Si", "Hf", "Hf", "Hf", "Hf", "Hf", "Hf", "Hf", "Hf", "Hf", "Hf", "Hf", "Hf", "Si", "Si", "Si", "Si", "Si", "Si", "Si", "Si", "Si", "Si", "Si", "Si", "Hf", "Hf", "Hf", "Hf", "Hf", "Hf", "Hf", "Hf", "Hf", "Hf", "Hf", "Hf", "Si", "Si", "Si", "Si", "Si", "Si", "Si", "Si", "Si", "Si", "Si", "Si", "Hf", "Hf", "Hf", "Hf", "Hf", "Hf", "Hf", "Hf", "Hf", "Hf", "Hf", "Hf"], "cartesian_positions_angstrom": [[-4.72, 8.569, -16.696], [-1.765, 2.645, -16.704], [1.971, 1.912, -16.695], [-1.022, 7.857, -16.682], [-8.466, 9.362, -16.662], [-7.712, 14.564, -16.678], [-9.79, 13.509, -16.092], [0.596, 6.075, -16.07], [-0.13, 0.88, -16.006], [-6.802, 7.568, -15.988], [-3.081, 6.813, -15.983], [-6.064, 12.781, -16.004], [-6.316, 10.237, -15.334], [0.311, 3.542, -15.291], [-2.669, 9.501, -15.265], [-3.411, 4.275, -15.27], [-9.342, 16.192, -15.248], [-10.145, 10.99, -15.225], [2.421, 5.796, -14.218], [-11.566, 13.965, -14.224], [-4.93, 7.25, -14.117], [-1.174, 6.485, -14.136], [-8.009, 13.202, -14.144], [-4.211, 12.478, -14.1], [-8.055, 10.571, -13.158], [2.183, 3.24, -13.049], [-4.544, 9.829, -13.042], [-0.798, 9.118, -13.041], [-1.524, 3.877, -13.041], [-7.802, 15.85, -12.548], [-6.206, 13.419, -11.984], [-10.19, 13.234, -11.923], [0.854, 6.239, -11.734], [-6.79, 7.354, -11.549], [-2.622, 6.732, -11.465], [-11.214, 15.391, -10.152], [-6.765, 11.371, -10.042], [-8.627, 15.731, -9.402], [-4.639, 6.746, -9.449], [-0.373, 2.22, -9.39], [-0.308, 6.687, -9.279], [-4.188, 11.148, -9.236], [-9.255, 11.12, -9.136], [-4.446, 13.38, -7.762], [-8.916, 13.422, -7.843], [0.003, 8.979, -7.9], [-4.442, 8.852, -7.837], [-0.007, 0.07, -7.86], [-0.014, 4.411, -7.872], [-6.702, 13.403, -6.376], [-11.169, 13.403, -6.376], [-2.234, 8.936, -6.376], [-6.702, 8.936, -6.376], [2.234, 4.468, -6.376], [-2.234, 4.468, -6.376], [-6.702, 11.169, -4.653], [-11.169, 11.169, -4.653], [-2.234, 6.702, -4.653], [-6.702, 6.702, -4.653], [-11.169, 15.637, -4.653], [2.234, 6.702, -4.653], [-4.468, 11.169, -2.929], [-8.936, 11.169, -2.929], [0.0, 6.702, -2.929], [-4.468, 6.702, -2.929], [-8.936, 15.637, -2.929], [0.0, 2.234, -2.929], [-4.468, 13.403, -1.464], [-8.936, 13.403, -1.464], [0.0, 8.936, -1.464], [-4.468, 8.936, -1.464], [0.0, 0.0, -1.464], [0.0, 4.468, -1.464], [-6.702, 13.403, 0.0], [-11.169, 13.403, 0.0], [-2.234, 8.936, 0.0], [-6.702, 8.936, 0.0], [2.234, 4.468, 0.0], [-2.234, 4.468, 0.0], [-6.702, 11.169, 1.724], [-11.169, 11.169, 1.724], [-2.234, 6.702, 1.724], [-6.702, 6.702, 1.724], [-11.169, 15.637, 1.724], [2.234, 6.702, 1.724], [-4.468, 11.169, 3.447], [-8.936, 11.169, 3.447], [0.0, 6.702, 3.447], [-4.468, 6.702, 3.447], [-8.936, 15.637, 3.447], [0.0, 2.234, 3.447], [-4.468, 13.403, 4.912], [-8.936, 13.403, 4.912], [0.0, 8.936, 4.912], [-4.468, 8.936, 4.912], [0.0, 0.0, 4.912], [0.0, 4.468, 4.912], [-6.702, 13.403, 6.376], [-11.169, 13.403, 6.376], [-2.234, 8.936, 6.376], [-6.702, 8.936, 6.376], [2.234, 4.468, 6.376], [-2.234, 4.468, 6.376], [-6.843, 11.202, 8.036], [-11.129, 11.154, 8.105], [-2.038, 6.649, 8.121], [-6.722, 6.686, 8.075], [-11.231, 15.628, 8.054], [2.144, 6.632, 8.248], [0.005, 2.953, 9.64], [-8.963, 15.718, 9.691], [-8.874, 10.912, 9.852], [-0.083, 7.173, 9.992], [-4.451, 11.479, 9.93], [-4.477, 6.596, 9.902], [-9.348, 13.347, 10.376], [-4.55, 9.034, 10.38], [0.379, 1.218, 11.402], [-11.29, 12.795, 12.195], [-0.561, 5.887, 12.3], [2.655, 4.602, 12.276], [-3.699, 11.519, 12.551], [-4.606, 6.23, 12.578], [-6.006, 9.301, 13.487], [-2.306, 8.565, 13.506], [-2.993, 3.405, 13.575], [-9.798, 9.888, 13.581], [-9.076, 15.101, 13.701], [0.622, 2.578, 13.803], [-13.242, 13.304, 14.599], [1.031, 5.229, 14.641], [-2.625, 5.957, 14.664], [-9.61, 12.552, 14.709], [-6.432, 6.689, 14.713], [-5.558, 11.813, 14.786], [-7.902, 9.611, 15.798], [-4.145, 8.91, 15.793], [-0.428, 8.167, 15.79], [-7.186, 14.812, 15.844], [-1.243, 2.963, 15.871], [-10.897, 15.556, 15.896], [-7.592, 12.148, 16.505], [2.819, 4.713, 16.565], [-4.55, 6.226, 16.534], [-11.378, 12.889, 16.587], [-0.855, 5.484, 16.566], [-3.792, 11.408, 16.636], [-2.501, 7.272, 17.226], [-6.212, 8.007, 17.229], [0.41, 1.281, 17.261], [-5.511, 13.179, 17.244], [1.184, 6.516, 17.259], [-9.254, 13.891, 17.259], [-8.915, 16.481, 18.129], [-9.629, 11.265, 18.101], [0.782, 3.854, 18.135], [-2.136, 9.819, 18.105], [-2.921, 4.619, 18.115], [-5.898, 10.557, 18.098], [-11.137, 14.263, 19.185], [-7.394, 13.522, 19.175], [-1.443, 1.612, 19.189], [-4.394, 7.587, 19.164], [-0.689, 6.841, 19.179], [-8.12, 8.331, 19.175], [-11.47, 11.723, 20.043], [-7.738, 10.995, 20.043], [2.674, 3.542, 20.06], [-4.75, 5.053, 20.052], [-1.044, 4.302, 20.057], [-4.002, 10.258, 20.043], [0.612, 2.469, 20.662], [-9.066, 15.121, 20.655], [-3.102, 3.226, 20.657], [-6.061, 9.182, 20.648], [-2.344, 8.443, 20.652], [-9.798, 9.913, 20.652], [-13.133, 13.33, 21.535], [-9.41, 12.584, 21.532], [1.018, 5.147, 21.536], [-6.414, 6.644, 21.533], [-2.698, 5.903, 21.536], [-5.675, 11.847, 21.537], [-10.9, 15.568, 22.592], [-7.173, 14.822, 22.587], [-1.216, 2.913, 22.595], [-4.182, 8.873, 22.59], [-0.47, 8.132, 22.59], [-7.909, 9.61, 22.589], [-11.291, 12.896, 23.469], [-7.563, 12.153, 23.47], [2.857, 4.705, 23.469], [-4.583, 6.197, 23.478], [-0.866, 5.455, 23.47], [-3.834, 11.407, 23.474], [0.445, 1.312, 24.074], [-9.231, 13.978, 24.067], [1.187, 6.533, 24.07], [-6.244, 8.026, 24.079], [-2.524, 7.278, 24.083], [-5.508, 13.231, 24.079], [-8.877, 16.51, 24.951], [-9.617, 11.303, 24.947], [0.793, 3.856, 24.945], [-2.179, 9.815, 24.959], [-2.915, 4.597, 24.948], [-5.9, 10.562, 24.96], [-11.11, 14.274, 26.001], [-7.417, 13.541, 26.012], [-1.458, 1.608, 26.0], [-4.399, 7.573, 26.014], [-0.685, 6.817, 26.021], [-8.132, 8.312, 26.017]]}}, {"contact_face": "(100)", "contact_strains_percent": [5.9, -4.4], "area_angstrom2": 99.8, "formula": "Cd20Hf40Si30Te48Zn19", "electron_barrier_eV": 1.15, "hole_barrier_eV": 0.33, "interface_energy_J_per_m2": 0.77, "rough_electron_barriers_at_the_semiconductors_upper_and_lower_faces_from_the_field_in_its_middle_eV": [1.07, 1.23], "depth_of_the_deepest_atom_whose_bonding_differs_from_the_bulks_angstrom": 3.5, "k_mesh": [4, 2, 1], "largest_force_eV_per_angstrom": 0.106, "relaxation_settled": true, "thickest_mixed_layer_angstrom": 0.0, "contact_atoms": 70, "contact_atoms_over_3.6_angstrom_from_the_semiconductors": 50, "structure_from_the_learned_potential": {"lattice_angstrom": [[4.468, 4.468, 0.0], [-13.403, 8.936, 0.0], [3.114, -5.43, 40.608]], "species": ["Si", "Si", "Si", "Si", "Si", "Si", "Si", "Si", "Si", "Si", "Hf", "Hf", "Hf", "Hf", "Hf", "Hf", "Hf", "Hf", "Hf", "Hf", "Te", "Te", "Te", "Te", "Te", "Te", "Te", "Cd", "Cd", "Cd", "Cd", "Cd", "Te", "Te", "Te", "Te", "Te", "Zn", "Zn", "Zn", "Zn", "Zn", "Te", "Te", "Te", "Te", "Te", "Cd", "Cd", "Cd", "Cd", "Cd", "Te", "Te", "Te", "Te", "Te", "Zn", "Zn", "Zn", "Zn", "Zn", "Te", "Te", "Te", "Te", "Te", "Cd", "Cd", "Cd", "Cd", "Cd", "Te", "Te", "Te", "Te", "Te", "Zn", "Zn", "Zn", "Zn", "Zn", "Te", "Te", "Te", "Te", "Te", "Cd", "Cd", "Cd", "Cd", "Cd", "Te", "Te", "Te", "Te", "Te", "Zn", "Zn", "Zn", "Te", "Zn", "Te", "Te", "Te", "Te", "Te", "Hf", "Hf", "Hf", "Hf", "Hf", "Hf", "Hf", "Hf", "Hf", "Hf", "Si", "Si", "Si", "Si", "Si", "Si", "Si", "Si", "Si", "Si", "Hf", "Hf", "Hf", "Hf", "Hf", "Hf", "Hf", "Hf", "Hf", "Hf", "Si", "Si", "Si", "Si", "Si", "Si", "Si", "Si", "Si", "Si", "Hf", "Hf", "Hf", "Hf", "Hf", "Hf", "Hf", "Hf", "Hf", "Hf"], "cartesian_positions_angstrom": [[-7.408, 9.395, -17.113], [-1.141, 2.222, -17.113], [-10.978, 10.27, -17.108], [-3.825, 8.5, -17.096], [-0.251, 7.587, -17.091], [-8.934, 11.284, -16.475], [0.896, 3.232, -16.47], [-5.358, 10.396, -16.464], [-6.237, 5.021, -16.428], [-2.682, 4.13, -16.426], [-5.891, 7.622, -15.698], [1.294, 5.785, -15.698], [-2.303, 6.708, -15.675], [0.385, 0.438, -15.678], [-9.445, 8.504, -15.674], [-7.177, 10.754, -14.576], [2.65, 2.677, -14.575], [-8.058, 5.421, -14.535], [-0.925, 3.538, -14.535], [-4.49, 4.477, -14.432], [-0.455, 6.24, -13.528], [-4.124, 7.197, -13.521], [3.059, 5.318, -13.449], [-7.636, 8.121, -13.441], [-11.227, 8.946, -13.438], [-6.414, 4.789, -12.258], [-2.587, 4.159, -12.253], [-9.012, 11.179, -12.135], [0.972, 2.82, -12.065], [-5.517, 10.602, -12.053], [-2.322, 2.311, -10.137], [-6.604, 6.622, -10.128], [0.275, 2.25, -9.335], [-9.201, 6.68, -9.334], [-8.854, 11.158, -9.374], [-4.068, 6.728, -9.295], [-0.39, 6.669, -9.297], [-8.967, 9.001, -7.885], [-4.466, 4.462, -7.877], [-4.469, 8.855, -7.821], [0.027, -0.085, -7.886], [0.002, 4.542, -7.82], [-11.169, 8.936, -6.376], [-2.234, 8.936, -6.376], [-6.702, 8.936, -6.376], [2.234, 4.468, -6.376], [-2.234, 4.468, -6.376], [-6.702, 11.169, -4.653], [-2.234, 6.702, -4.653], [-6.702, 6.702, -4.653], [-11.169, 11.169, -4.653], [-2.234, 2.234, -4.653], [-8.936, 6.702, -2.929], [0.0, 6.702, -2.929], [-4.468, 6.702, -2.929], [-8.936, 11.169, -2.929], [0.0, 2.234, -2.929], [-8.936, 8.936, -1.464], [-4.468, 4.468, -1.464], [-4.468, 8.936, -1.464], [0.0, 0.0, -1.464], [0.0, 4.468, -1.464], [-11.169, 8.936, 0.0], [-2.234, 8.936, 0.0], [-6.702, 8.936, 0.0], [2.234, 4.468, 0.0], [-2.234, 4.468, 0.0], [-6.702, 11.169, 1.724], [-2.234, 6.702, 1.724], [-6.702, 6.702, 1.724], [-11.169, 11.169, 1.724], [-2.234, 2.234, 1.724], [-8.936, 6.702, 3.447], [0.0, 6.702, 3.447], [-4.468, 6.702, 3.447], [-8.936, 11.169, 3.447], [0.0, 2.234, 3.447], [-8.936, 8.936, 4.912], [-4.468, 4.468, 4.912], [-4.468, 8.936, 4.912], [0.0, 0.0, 4.912], [0.0, 4.468, 4.912], [-11.169, 8.936, 6.376], [-2.234, 8.936, 6.376], [-6.702, 8.936, 6.376], [2.234, 4.468, 6.376], [-2.234, 4.468, 6.376], [-6.621, 11.183, 8.158], [-2.427, 6.722, 8.135], [-6.506, 6.662, 8.201], [-11.035, 11.134, 8.04], [-2.28, 2.244, 8.053], [-8.973, 11.474, 9.773], [-8.81, 6.659, 9.824], [-0.019, 7.015, 9.797], [-4.374, 6.407, 10.06], [-0.056, 2.103, 9.896], [-0.018, 4.573, 9.95], [-8.494, 9.06, 10.52], [-4.179, 4.403, 12.126], [-6.86, 10.244, 12.33], [-0.809, 2.777, 12.455], [1.527, 5.283, 13.415], [-1.99, 6.29, 13.431], [-12.711, 9.018, 13.463], [-5.636, 7.04, 13.496], [-9.175, 8.022, 13.584], [-2.529, 3.592, 14.534], [-8.627, 10.731, 14.586], [-5.928, 4.401, 14.615], [-5.247, 9.766, 14.625], [1.024, 2.694, 14.667], [-0.207, 5.822, 15.683], [3.338, 4.91, 15.688], [-3.776, 6.696, 15.682], [-10.953, 8.516, 15.725], [-7.363, 7.569, 15.748], [-3.38, 9.262, 16.444], [-10.54, 11.069, 16.457], [-0.774, 3.031, 16.501], [-6.989, 10.164, 16.542], [-4.267, 3.901, 16.536], [-2.24, 4.943, 17.125], [1.3, 4.033, 17.136], [-5.81, 5.801, 17.139], [-8.52, 12.092, 17.14], [-9.415, 6.712, 17.15], [-5.402, 8.435, 18.049], [-1.836, 7.548, 18.053], [-9.005, 9.34, 18.065], [0.83, 1.31, 18.048], [-2.742, 2.175, 18.061], [-7.653, 6.197, 19.097], [-4.068, 5.304, 19.108], [-6.775, 11.569, 19.112], [3.057, 3.523, 19.103], [-0.514, 4.416, 19.109], [-3.583, 8.078, 20.025], [-0.012, 7.185, 20.037], [-7.162, 8.97, 20.028], [-10.746, 9.872, 20.036], [-0.906, 1.825, 20.038], [-9.211, 7.946, 20.61], [-5.632, 7.052, 20.603], [-12.792, 8.844, 20.616], [1.514, 5.263, 20.62], [-2.057, 6.162, 20.617], [-5.138, 9.817, 21.53], [-6.035, 4.462, 21.531], [-8.719, 10.715, 21.541], [1.115, 2.676, 21.55], [-2.457, 3.567, 21.538], [-7.376, 7.574, 22.583], [-3.804, 6.691, 22.587], [-10.961, 8.47, 22.589], [3.343, 4.906, 22.599], [-0.229, 5.8, 22.593]]}, "structure_relaxed_in_r2scan": {"lattice_angstrom": [[4.468, 4.468, 0.0], [-13.403, 8.936, 0.0], [3.117, -5.424, 40.629]], "species": ["Si", "Si", "Si", "Si", "Si", "Si", "Si", "Si", "Si", "Si", "Hf", "Hf", "Hf", "Hf", "Hf", "Hf", "Hf", "Hf", "Hf", "Hf", "Te", "Te", "Te", "Te", "Te", "Te", "Te", "Cd", "Cd", "Cd", "Cd", "Cd", "Te", "Te", "Te", "Te", "Te", "Zn", "Zn", "Zn", "Zn", "Zn", "Te", "Te", "Te", "Te", "Te", "Cd", "Cd", "Cd", "Cd", "Cd", "Te", "Te", "Te", "Te", "Te", "Zn", "Zn", "Zn", "Zn", "Zn", "Te", "Te", "Te", "Te", "Te", "Cd", "Cd", "Cd", "Cd", "Cd", "Te", "Te", "Te", "Te", "Te", "Zn", "Zn", "Zn", "Zn", "Zn", "Te", "Te", "Te", "Te", "Te", "Cd", "Cd", "Cd", "Cd", "Cd", "Te", "Te", "Te", "Te", "Te", "Zn", "Zn", "Zn", "Te", "Zn", "Te", "Te", "Te", "Te", "Te", "Hf", "Hf", "Hf", "Hf", "Hf", "Hf", "Hf", "Hf", "Hf", "Hf", "Si", "Si", "Si", "Si", "Si", "Si", "Si", "Si", "Si", "Si", "Hf", "Hf", "Hf", "Hf", "Hf", "Hf", "Hf", "Hf", "Hf", "Hf", "Si", "Si", "Si", "Si", "Si", "Si", "Si", "Si", "Si", "Si", "Hf", "Hf", "Hf", "Hf", "Hf", "Hf", "Hf", "Hf", "Hf", "Hf"], "cartesian_positions_angstrom": [[-7.394, 9.407, -17.173], [-1.139, 2.23, -17.178], [-10.967, 10.279, -17.174], [-3.816, 8.508, -17.168], [-0.243, 7.585, -17.17], [-8.932, 11.283, -16.48], [0.892, 3.225, -16.479], [-5.352, 10.4, -16.462], [-6.24, 5.031, -16.446], [-2.69, 4.131, -16.456], [-5.884, 7.625, -15.767], [1.296, 5.79, -15.767], [-2.3, 6.711, -15.767], [0.386, 0.448, -15.754], [-9.445, 8.508, -15.751], [-7.177, 10.741, -14.571], [2.651, 2.673, -14.579], [-8.042, 5.381, -14.53], [-0.942, 3.562, -14.541], [-4.486, 4.468, -14.454], [-0.456, 6.248, -13.602], [-4.127, 7.17, -13.596], [3.066, 5.322, -13.513], [-7.644, 8.097, -13.511], [-11.226, 8.934, -13.508], [-6.424, 4.766, -12.209], [-2.566, 4.176, -12.211], [-8.997, 11.182, -12.126], [0.924, 2.846, -12.07], [-5.457, 10.578, -12.056], [-2.308, 2.331, -10.094], [-6.62, 6.608, -10.093], [0.287, 2.248, -9.312], [-9.211, 6.688, -9.309], [-8.884, 11.168, -9.368], [-4.078, 6.736, -9.286], [-0.383, 6.663, -9.287], [-8.96, 9.003, -7.87], [-4.468, 4.467, -7.87], [-4.471, 8.852, -7.807], [0.02, -0.074, -7.868], [0.003, 4.549, -7.806], [-11.169, 8.936, -6.376], [-2.234, 8.936, -6.376], [-6.702, 8.936, -6.376], [2.234, 4.468, -6.376], [-2.234, 4.468, -6.376], [-6.702, 11.169, -4.653], [-2.234, 6.702, -4.653], [-6.702, 6.702, -4.653], [-11.169, 11.169, -4.653], [-2.234, 2.234, -4.653], [-8.936, 6.702, -2.929], [0.0, 6.702, -2.929], [-4.468, 6.702, -2.929], [-8.936, 11.169, -2.929], [0.0, 2.234, -2.929], [-8.936, 8.936, -1.464], [-4.468, 4.468, -1.464], [-4.468, 8.936, -1.464], [0.0, 0.0, -1.464], [0.0, 4.468, -1.464], [-11.169, 8.936, 0.0], [-2.234, 8.936, 0.0], [-6.702, 8.936, 0.0], [2.234, 4.468, 0.0], [-2.234, 4.468, 0.0], [-6.702, 11.169, 1.724], [-2.234, 6.702, 1.724], [-6.702, 6.702, 1.724], [-11.169, 11.169, 1.724], [-2.234, 2.234, 1.724], [-8.936, 6.702, 3.447], [0.0, 6.702, 3.447], [-4.468, 6.702, 3.447], [-8.936, 11.169, 3.447], [0.0, 2.234, 3.447], [-8.936, 8.936, 4.912], [-4.468, 4.468, 4.912], [-4.468, 8.936, 4.912], [0.0, 0.0, 4.912], [0.0, 4.468, 4.912], [-11.169, 8.936, 6.376], [-2.234, 8.936, 6.376], [-6.702, 8.936, 6.376], [2.234, 4.468, 6.376], [-2.234, 4.468, 6.376], [-6.623, 11.184, 8.145], [-2.425, 6.72, 8.132], [-6.5, 6.667, 8.183], [-11.046, 11.132, 8.009], [-2.293, 2.247, 8.045], [-9.002, 11.496, 9.757], [-8.796, 6.658, 9.807], [-0.022, 7.01, 9.805], [-4.371, 6.441, 10.095], [-0.059, 2.084, 9.895], [-0.015, 4.562, 9.935], [-8.472, 9.077, 10.425], [-4.087, 4.419, 12.062], [-6.852, 10.259, 12.248], [-0.892, 2.763, 12.404], [1.521, 5.29, 13.464], [-1.971, 6.309, 13.48], [-12.712, 8.993, 13.501], [-5.618, 7.072, 13.523], [-9.159, 8.004, 13.649], [-2.531, 3.601, 14.518], [-8.562, 10.699, 14.588], [-5.891, 4.429, 14.609], [-5.325, 9.782, 14.62], [0.986, 2.69, 14.651], [-0.21, 5.82, 15.744], [3.345, 4.917, 15.748], [-3.783, 6.69, 15.734], [-10.954, 8.499, 15.78], [-7.36, 7.576, 15.806], [-3.389, 9.268, 16.417], [-10.543, 11.078, 16.427], [-0.779, 3.043, 16.507], [-6.985, 10.152, 16.598], [-4.257, 3.902, 16.538], [-2.25, 4.946, 17.176], [1.298, 4.017, 17.169], [-5.828, 5.793, 17.183], [-8.529, 12.079, 17.183], [-9.413, 6.702, 17.205], [-5.403, 8.414, 18.048], [-1.849, 7.552, 18.034], [-9.026, 9.341, 18.058], [0.82, 1.307, 18.027], [-2.75, 2.167, 18.045], [-7.653, 6.204, 19.145], [-4.07, 5.316, 19.145], [-6.778, 11.579, 19.156], [3.054, 3.531, 19.13], [-0.513, 4.423, 19.14], [-3.59, 8.092, 20.01], [-0.022, 7.198, 20.015], [-7.173, 8.98, 20.01], [-10.762, 9.889, 20.01], [-0.916, 1.834, 20.012], [-9.2, 7.928, 20.63], [-5.617, 7.031, 20.629], [-12.787, 8.829, 20.625], [1.525, 5.252, 20.634], [-2.044, 6.148, 20.634], [-5.14, 9.811, 21.494], [-6.027, 4.454, 21.497], [-8.723, 10.711, 21.494], [1.117, 2.673, 21.503], [-2.452, 3.563, 21.495], [-7.366, 7.582, 22.588], [-3.796, 6.703, 22.594], [-10.951, 8.472, 22.579], [3.351, 4.913, 22.591], [-0.22, 5.815, 22.594]]}}, {"contact_face": "(100)", "contact_strains_percent": [4.1, -2.8], "area_angstrom2": 119.8, "formula": "Cd25Hf60Si48Te56Zn24", "electron_barrier_eV": 0.78, "hole_barrier_eV": 0.7, "interface_energy_J_per_m2": 1.02, "rough_electron_barriers_at_the_semiconductors_upper_and_lower_faces_from_the_field_in_its_middle_eV": [0.93, 0.62], "depth_of_the_deepest_atom_whose_bonding_differs_from_the_bulks_angstrom": 3.6, "k_mesh": [4, 2, 1], "largest_force_eV_per_angstrom": 0.081, "relaxation_settled": true, "thickest_mixed_layer_angstrom": 0.0, "contact_atoms": 108, "contact_atoms_over_3.6_angstrom_from_the_semiconductors": 84, "structure_from_the_learned_potential": {"lattice_angstrom": [[8.936, 0.0, 0.0], [0.0, 13.403, 0.0], [-2.615, 0.513, 43.787]], "species": ["Si", "Si", "Si", "Si", "Si", "Si", "Si", "Si", "Si", "Si", "Si", "Si", "Hf", "Hf", "Hf", "Hf", "Hf", "Hf", "Hf", "Hf", "Hf", "Hf", "Hf", "Hf", "Te", "Te", "Te", "Cd", "Cd", "Te", "Te", "Te", "Cd", "Te", "Cd", "Cd", "Cd", "Cd", "Te", "Te", "Te", "Te", "Te", "Te", "Zn", "Zn", "Zn", "Zn", "Zn", "Zn", "Te", "Te", "Te", "Te", "Te", "Te", "Cd", "Cd", "Cd", "Cd", "Cd", "Cd", "Te", "Te", "Te", "Te", "Te", "Te", "Zn", "Zn", "Zn", "Zn", "Zn", "Zn", "Te", "Te", "Te", "Te", "Te", "Te", "Cd", "Cd", "Cd", "Cd", "Cd", "Cd", "Te", "Te", "Te", "Te", "Te", "Te", "Zn", "Zn", "Zn", "Zn", "Zn", "Zn", "Te", "Te", "Te", "Te", "Te", "Te", "Cd", "Cd", "Cd", "Cd", "Cd", "Cd", "Te", "Te", "Te", "Te", "Te", "Te", "Zn", "Zn", "Zn", "Zn", "Te", "Te", "Te", "Zn", "Te", "Te", "Te", "Te", "Zn", "Hf", "Hf", "Hf", "Hf", "Hf", "Hf", "Hf", "Hf", "Hf", "Hf", "Hf", "Hf", "Si", "Si", "Si", "Si", "Si", "Si", "Si", "Si", "Si", "Si", "Si", "Si", "Hf", "Hf", "Hf", "Hf", "Hf", "Hf", "Hf", "Hf", "Hf", "Hf", "Hf", "Hf", "Si", "Si", "Si", "Si", "Si", "Si", "Si", "Si", "Si", "Si", "Si", "Si", "Hf", "Hf", "Hf", "Hf", "Hf", "Hf", "Hf", "Hf", "Hf", "Hf", "Hf", "Hf", "Si", "Si", "Si", "Si", "Si", "Si", "Si", "Si", "Si", "Si", "Si", "Si", "Hf", "Hf", "Hf", "Hf", "Hf", "Hf", "Hf", "Hf", "Hf", "Hf", "Hf", "Hf"], "cartesian_positions_angstrom": [[1.992, 6.244, -16.883], [4.978, 3.984, -16.865], [7.917, 1.752, -16.819], [7.89, 8.472, -16.774], [1.972, 12.898, -16.746], [4.906, 10.647, -16.659], [4.317, 6.308, -16.289], [1.298, 8.583, -16.244], [7.26, 10.8, -16.229], [1.265, 1.895, -16.24], [4.268, 13.047, -16.186], [7.281, 4.082, -16.214], [2.723, 4.042, -15.486], [8.708, 6.264, -15.461], [5.675, 1.797, -15.41], [8.658, 12.96, -15.37], [5.729, 8.432, -15.162], [2.68, 10.757, -15.112], [2.806, 7.392, -14.464], [5.742, 5.137, -14.37], [8.719, 9.631, -14.342], [2.66, 0.804, -14.339], [5.778, 11.887, -14.33], [8.7, 2.965, -14.274], [4.177, 2.958, -13.25], [1.383, 5.218, -13.242], [7.131, 0.738, -13.115], [7.744, 7.115, -12.817], [0.621, 12.096, -12.686], [3.664, 12.336, -12.514], [6.475, 9.794, -12.481], [1.896, 9.116, -12.4], [4.79, 7.133, -12.213], [7.207, 4.332, -12.057], [1.386, 1.857, -11.772], [2.103, 6.639, -10.501], [6.563, 2.233, -10.261], [2.478, 11.004, -10.039], [8.78, 11.321, -9.534], [8.568, 6.816, -9.43], [4.61, 6.676, -9.369], [4.059, 2.092, -9.323], [0.162, 2.224, -9.211], [4.977, 11.113, -9.137], [0.013, -0.056, -7.811], [8.931, 4.6, -7.872], [8.918, 8.998, -7.916], [4.462, 13.342, -7.802], [4.458, 4.293, -7.862], [4.477, 8.922, -7.792], [6.702, 0.0, -6.376], [6.702, 4.468, -6.376], [6.702, 8.936, -6.376], [2.234, 13.403, -6.376], [2.234, 4.468, -6.376], [2.234, 8.936, -6.376], [6.702, 11.169, -4.653], [6.702, 2.234, -4.653], [6.702, 6.702, -4.653], [2.234, 11.169, -4.653], [2.234, 2.234, -4.653], [2.234, 6.702, -4.653], [0.0, 11.169, -2.929], [8.936, 2.234, -2.929], [0.0, 6.702, -2.929], [4.468, 11.169, -2.929], [4.468, 2.234, -2.929], [4.468, 6.702, -2.929], [0.0, 0.0, -1.464], [8.936, 4.468, -1.464], [8.936, 8.936, -1.464], [4.468, 13.403, -1.464], [4.468, 4.468, -1.464], [4.468, 8.936, -1.464], [6.702, 0.0, 0.0], [6.702, 4.468, 0.0], [6.702, 8.936, 0.0], [2.234, 13.403, 0.0], [2.234, 4.468, 0.0], [2.234, 8.936, 0.0], [6.702, 11.169, 1.724], [6.702, 2.234, 1.724], [6.702, 6.702, 1.724], [2.234, 11.169, 1.724], [2.234, 2.234, 1.724], [2.234, 6.702, 1.724], [0.0, 11.169, 3.447], [8.936, 2.234, 3.447], [0.0, 6.702, 3.447], [4.468, 11.169, 3.447], [4.468, 2.234, 3.447], [4.468, 6.702, 3.447], [0.0, 0.0, 4.912], [8.936, 4.468, 4.912], [8.936, 8.936, 4.912], [4.468, 13.403, 4.912], [4.468, 4.468, 4.912], [4.468, 8.936, 4.912], [6.702, 0.0, 6.376], [6.702, 4.468, 6.376], [6.702, 8.936, 6.376], [2.234, 13.403, 6.376], [2.234, 4.468, 6.376], [2.234, 8.936, 6.376], [6.509, 11.138, 8.127], [6.737, 2.246, 8.025], [6.89, 6.717, 8.15], [2.12, 11.162, 8.111], [2.49, 2.242, 8.038], [2.184, 6.693, 8.151], [4.627, 2.05, 9.825], [8.785, 11.057, 9.78], [0.128, 2.433, 9.674], [4.291, 11.124, 9.839], [4.53, 6.787, 9.903], [0.077, 6.855, 10.047], [8.824, 0.041, 10.511], [4.662, 4.391, 10.748], [8.888, 4.568, 11.238], [3.748, 9.212, 11.54], [2.365, 4.429, 12.73], [1.9, 11.061, 12.786], [3.764, 0.676, 12.848], [4.029, 7.074, 12.847], [6.683, 4.489, 12.942], [8.293, 0.255, 13.118], [7.708, 8.846, 13.476], [5.137, 11.053, 13.511], [1.496, 7.053, 13.545], [3.196, 9.085, 14.558], [5.961, 0.116, 14.682], [0.144, 4.567, 14.715], [6.153, 6.779, 14.722], [0.025, 11.224, 14.738], [3.094, 2.46, 14.764], [3.071, 12.351, 15.439], [3.073, 5.695, 15.572], [6.021, 3.444, 15.691], [0.096, 1.23, 15.718], [0.115, 7.815, 15.773], [6.15, 10.038, 15.839], [1.697, 10.171, 16.517], [4.656, 7.96, 16.548], [7.622, 5.707, 16.614], [7.567, 12.449, 16.61], [4.629, 1.296, 16.614], [1.63, 3.532, 16.63], [5.281, 5.61, 17.108], [2.322, 1.11, 17.1], [5.239, 12.313, 17.126], [2.368, 7.836, 17.126], [8.242, 3.38, 17.136], [8.35, 10.052, 17.221], [0.905, 12.364, 18.035], [0.905, 5.678, 18.094], [6.838, 1.206, 18.075], [3.877, 10.129, 18.065], [6.858, 7.872, 18.105], [3.859, 3.453, 18.079], [3.858, 0.088, 19.122], [3.877, 6.776, 19.117], [0.884, 2.297, 19.109], [6.838, 11.253, 19.116], [0.937, 8.992, 19.128], [6.837, 4.545, 19.119], [2.324, 11.199, 20.024], [2.32, 4.487, 20.051], [8.283, 0.014, 20.026], [5.303, 8.965, 20.043], [8.29, 6.72, 20.058], [5.298, 2.261, 20.043], [1.648, 0.119, 20.623], [1.664, 6.824, 20.638], [7.609, 2.354, 20.622], [4.629, 11.297, 20.626], [7.62, 9.064, 20.619], [4.628, 4.593, 20.629], [0.109, 11.236, 21.549], [0.104, 4.531, 21.546], [6.064, 0.064, 21.546], [3.082, 9.014, 21.55], [6.059, 6.778, 21.542], [3.08, 2.293, 21.545], [3.081, 12.351, 22.591], [3.085, 5.657, 22.588], [0.105, 1.175, 22.585], [6.066, 10.128, 22.588], [0.109, 7.898, 22.589], [6.064, 3.416, 22.582], [1.653, 10.184, 23.515], [1.657, 3.461, 23.5], [7.619, 12.407, 23.517], [4.629, 7.96, 23.504], [7.612, 5.719, 23.498], [4.636, 1.228, 23.509], [2.323, 1.128, 24.096], [2.327, 7.857, 24.101], [8.283, 3.368, 24.078], [5.304, 12.305, 24.104], [8.285, 10.083, 24.108], [5.308, 5.614, 24.071], [0.9, 12.349, 25.055], [0.91, 5.658, 24.973], [6.857, 1.181, 25.02], [3.851, 10.14, 25.04], [6.837, 7.919, 25.005], [3.889, 3.423, 24.988], [3.861, 0.068, 26.071], [3.904, 6.782, 26.041], [0.883, 2.303, 26.046], [6.864, 11.261, 26.078], [0.912, 9.036, 26.087], [6.85, 4.558, 26.023]]}, "structure_relaxed_in_r2scan": {"lattice_angstrom": [[8.936, 0.0, 0.0], [0.0, 13.403, 0.0], [-2.6, 0.515, 43.745]], "species": ["Si", "Si", "Si", "Si", "Si", "Si", "Si", "Si", "Si", "Si", "Si", "Si", "Hf", "Hf", "Hf", "Hf", "Hf", "Hf", "Hf", "Hf", "Hf", "Hf", "Hf", "Hf", "Te", "Te", "Te", "Cd", "Cd", "Te", "Te", "Te", "Cd", "Te", "Cd", "Cd", "Cd", "Cd", "Te", "Te", "Te", "Te", "Te", "Te", "Zn", "Zn", "Zn", "Zn", "Zn", "Zn", "Te", "Te", "Te", "Te", "Te", "Te", "Cd", "Cd", "Cd", "Cd", "Cd", "Cd", "Te", "Te", "Te", "Te", "Te", "Te", "Zn", "Zn", "Zn", "Zn", "Zn", "Zn", "Te", "Te", "Te", "Te", "Te", "Te", "Cd", "Cd", "Cd", "Cd", "Cd", "Cd", "Te", "Te", "Te", "Te", "Te", "Te", "Zn", "Zn", "Zn", "Zn", "Zn", "Zn", "Te", "Te", "Te", "Te", "Te", "Te", "Cd", "Cd", "Cd", "Cd", "Cd", "Cd", "Te", "Te", "Te", "Te", "Te", "Te", "Zn", "Zn", "Zn", "Zn", "Te", "Te", "Te", "Zn", "Te", "Te", "Te", "Te", "Zn", "Hf", "Hf", "Hf", "Hf", "Hf", "Hf", "Hf", "Hf", "Hf", "Hf", "Hf", "Hf", "Si", "Si", "Si", "Si", "Si", "Si", "Si", "Si", "Si", "Si", "Si", "Si", "Hf", "Hf", "Hf", "Hf", "Hf", "Hf", "Hf", "Hf", "Hf", "Hf", "Hf", "Hf", "Si", "Si", "Si", "Si", "Si", "Si", "Si", "Si", "Si", "Si", "Si", "Si", "Hf", "Hf", "Hf", "Hf", "Hf", "Hf", "Hf", "Hf", "Hf", "Hf", "Hf", "Hf", "Si", "Si", "Si", "Si", "Si", "Si", "Si", "Si", "Si", "Si", "Si", "Si", "Hf", "Hf", "Hf", "Hf", "Hf", "Hf", "Hf", "Hf", "Hf", "Hf", "Hf", "Hf"], "cartesian_positions_angstrom": [[1.984, 6.24, -16.903], [4.97, 3.985, -16.908], [7.913, 1.746, -16.86], [7.864, 8.448, -16.795], [1.953, 12.894, -16.784], [4.878, 10.634, -16.684], [4.305, 6.307, -16.248], [1.277, 8.582, -16.271], [7.229, 10.807, -16.249], [1.256, 1.9, -16.237], [4.257, 13.064, -16.221], [7.28, 4.07, -16.242], [2.738, 4.053, -15.513], [8.719, 6.238, -15.505], [5.669, 1.821, -15.455], [8.622, 12.967, -15.432], [5.72, 8.434, -15.166], [2.659, 10.776, -15.114], [2.731, 7.414, -14.475], [5.769, 5.075, -14.392], [8.682, 9.641, -14.388], [2.69, 0.796, -14.376], [5.735, 11.89, -14.353], [8.683, 2.963, -14.288], [4.17, 2.943, -13.269], [1.383, 5.187, -13.233], [7.118, 0.73, -13.146], [7.76, 7.1, -12.884], [0.621, 12.104, -12.805], [3.64, 12.374, -12.489], [6.465, 9.809, -12.497], [1.879, 9.182, -12.438], [4.778, 7.182, -12.278], [7.181, 4.368, -12.017], [1.382, 1.848, -11.818], [2.113, 6.667, -10.531], [6.573, 2.211, -10.277], [2.452, 11.036, -9.997], [8.75, 11.301, -9.508], [8.584, 6.822, -9.41], [4.624, 6.671, -9.391], [4.06, 2.089, -9.324], [0.17, 2.219, -9.205], [4.972, 11.108, -9.14], [0.012, -0.061, -7.813], [8.934, 4.597, -7.87], [8.926, 8.992, -7.902], [4.464, 13.34, -7.801], [4.457, 4.289, -7.867], [4.474, 8.916, -7.8], [6.702, 0.0, -6.376], [6.702, 4.468, -6.376], [6.702, 8.936, -6.376], [2.234, 13.403, -6.376], [2.234, 4.468, -6.376], [2.234, 8.936, -6.376], [6.702, 11.169, -4.653], [6.702, 2.234, -4.653], [6.702, 6.702, -4.653], [2.234, 11.169, -4.653], [2.234, 2.234, -4.653], [2.234, 6.702, -4.653], [0.0, 11.169, -2.929], [8.936, 2.234, -2.929], [0.0, 6.702, -2.929], [4.468, 11.169, -2.929], [4.468, 2.234, -2.929], [4.468, 6.702, -2.929], [0.0, 0.0, -1.464], [8.936, 4.468, -1.464], [8.936, 8.936, -1.464], [4.468, 13.403, -1.464], [4.468, 4.468, -1.464], [4.468, 8.936, -1.464], [6.702, 0.0, 0.0], [6.702, 4.468, 0.0], [6.702, 8.936, 0.0], [2.234, 13.403, 0.0], [2.234, 4.468, 0.0], [2.234, 8.936, 0.0], [6.702, 11.169, 1.724], [6.702, 2.234, 1.724], [6.702, 6.702, 1.724], [2.234, 11.169, 1.724], [2.234, 2.234, 1.724], [2.234, 6.702, 1.724], [0.0, 11.169, 3.447], [8.936, 2.234, 3.447], [0.0, 6.702, 3.447], [4.468, 11.169, 3.447], [4.468, 2.234, 3.447], [4.468, 6.702, 3.447], [0.0, 0.0, 4.912], [8.936, 4.468, 4.912], [8.936, 8.936, 4.912], [4.468, 13.403, 4.912], [4.468, 4.468, 4.912], [4.468, 8.936, 4.912], [6.702, 0.0, 6.376], [6.702, 4.468, 6.376], [6.702, 8.936, 6.376], [2.234, 13.403, 6.376], [2.234, 4.468, 6.376], [2.234, 8.936, 6.376], [6.508, 11.141, 8.125], [6.753, 2.249, 8.029], [6.876, 6.713, 8.162], [2.122, 11.162, 8.127], [2.482, 2.244, 8.042], [2.174, 6.689, 8.164], [4.627, 2.046, 9.817], [8.775, 11.066, 9.786], [0.13, 2.441, 9.702], [4.305, 11.116, 9.848], [4.509, 6.792, 9.885], [0.06, 6.838, 10.053], [8.817, 0.05, 10.546], [4.67, 4.395, 10.73], [8.873, 4.57, 11.295], [3.819, 9.175, 11.576], [2.387, 4.427, 12.782], [1.914, 11.104, 12.792], [3.808, 0.691, 12.862], [3.935, 7.054, 12.936], [6.628, 4.492, 12.959], [8.325, 0.27, 13.181], [7.738, 8.835, 13.493], [5.125, 11.04, 13.517], [1.419, 7.02, 13.591], [3.155, 9.094, 14.575], [5.953, 0.095, 14.675], [0.11, 4.524, 14.721], [6.154, 6.779, 14.729], [0.056, 11.195, 14.761], [3.088, 2.447, 14.796], [3.103, 12.357, 15.502], [3.041, 5.683, 15.596], [5.998, 3.458, 15.735], [0.135, 1.27, 15.767], [0.116, 7.828, 15.831], [6.138, 10.042, 15.855], [1.701, 10.178, 16.556], [4.646, 7.964, 16.546], [7.613, 5.71, 16.618], [7.577, 12.435, 16.599], [4.645, 1.296, 16.622], [1.629, 3.529, 16.656], [5.271, 5.62, 17.134], [2.346, 1.119, 17.145], [5.256, 12.309, 17.162], [2.367, 7.819, 17.167], [8.231, 3.39, 17.165], [8.342, 10.061, 17.243], [0.903, 12.369, 18.044], [0.889, 5.672, 18.107], [6.851, 1.196, 18.072], [3.888, 10.115, 18.078], [6.847, 7.875, 18.101], [3.87, 3.451, 18.092], [3.861, 0.072, 19.144], [3.872, 6.769, 19.137], [0.88, 2.301, 19.11], [6.851, 11.25, 19.13], [0.93, 8.996, 19.145], [6.832, 4.549, 19.134], [2.33, 11.191, 20.014], [2.32, 4.482, 20.037], [8.286, 0.007, 20.016], [5.306, 8.949, 20.037], [8.281, 6.717, 20.048], [5.301, 2.246, 20.027], [1.655, 0.147, 20.62], [1.664, 6.845, 20.637], [7.618, 2.385, 20.613], [4.642, 11.313, 20.628], [7.629, 9.09, 20.629], [4.635, 4.615, 20.63], [0.119, 11.26, 21.535], [0.11, 4.553, 21.524], [6.077, 0.076, 21.52], [3.096, 9.03, 21.532], [6.068, 6.797, 21.532], [3.1, 2.313, 21.521], [3.092, 12.367, 22.566], [3.096, 5.672, 22.57], [0.108, 1.196, 22.562], [6.074, 10.137, 22.582], [0.118, 7.917, 22.581], [6.073, 3.432, 22.561], [1.658, 10.205, 23.478], [1.66, 3.486, 23.455], [7.624, 12.428, 23.48], [4.633, 7.978, 23.476], [7.618, 5.744, 23.462], [4.644, 1.249, 23.468], [2.319, 1.113, 24.06], [2.331, 7.841, 24.075], [8.28, 3.354, 24.049], [5.297, 12.288, 24.074], [8.286, 10.075, 24.089], [5.308, 5.595, 24.047], [0.896, 12.339, 25.001], [0.904, 5.664, 24.93], [6.855, 1.176, 24.965], [3.846, 10.134, 24.99], [6.831, 7.912, 24.96], [3.887, 3.417, 24.934], [3.854, 0.06, 26.023], [3.895, 6.761, 26.001], [0.882, 2.304, 25.992], [6.848, 11.261, 26.034], [0.916, 9.02, 26.043], [6.859, 4.552, 25.979]]}}], "notes_on_the_results": {"notes": ["in cells 1, 2 and 3 the two interfaces together are rich in the semiconductor's anions, as the search could choose among a face's endings and add atoms; a real contact with fewer to draw on could have another barrier", "the search could add or remove atoms at the chemical potentials given, as if from a reservoir, and the interface energy includes what that gained; had the two crystals been their only source, with pure elements left over or the alloy's proportions shifted, the same cells would give 1.88 J/m², or less if those elements reacted in turn", "along (001) this ordered alloy is a stack of pure planes, and the search tried only three of each face's four endings, so which parent compound's layer meets the contact, and a surplus of up to a plane, may come from that limit or from only a slight preference"]}, "run_times": ["structure search with the learned potential PET-MAD, 6 runs (157 to 213 atoms): 658 to 1,077 s each on 16 vCPUs (AMD EPYC, Intel Xeon).", "r²SCAN relaxation in our DFT code, 2 runs (213 atoms): 305 to 367 s each on 60 vCPUs (AMD EPYC, Intel Xeon).", "r²SCAN single point in our DFT code (213 atoms): 2,343 s on 60 vCPUs (Intel Xeon).", "r²SCAN relaxation in our DFT code (157 atoms): 623 s on 16 vCPUs (Intel Xeon).", "r²SCAN single point in our DFT code, 2 runs (157 to 213 atoms): 170 to 635 s each on 60 vCPUs (AMD EPYC, Intel Xeon)."]}